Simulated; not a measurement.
{"formula": "KCu(CO3)F", "space_group": "Pmc2_1", "property": "Raman spectrum", "method": {"name": "harmonic modes at Γ, from force constants by displacements in r²SCAN, and Born charges and Raman tensors by perturbation theory in PBEsol, with Placzek's formula for a powder's areas at 532 nm and 300 K, off resonance", "program": "The DFT code, with our own scripts for the modes, their symmetries and their areas", "known_error": "In our tests on 11 magnets with a gap, ten of them with a U, half of 62 measured Raman lines were met within 1.2%, and nine in ten within 3.8%."}, "notes": ["Strongest means of largest area. Widths aren't calculated, and a narrow line may stand taller.", "At third order the DFT code takes a magnet only in a GGA without a U, whose gap is usually far too narrow, and the response may then be several times too large. So the lines' areas, the permittivity and any longitudinal frequency are unsettled, and nothing that rests on them counts as a value.", "Only a few kinds of bond are examined in naming a mode's motion, so it may also stretch others.", "Scattering by magnons is left out.", "The remaining notes are on the crystal's structure and ground state.", "r²SCAN can choose the wrong magnetic order, or give one to a crystal that really has none."], "caution": "Some of these results are doubtful; see the notes after them.", "values": {"lines_allowed_by_symmetry": 39, "strongest_line_cm-1": null, "strongest_line_percent_of_area": null, "strongest_line_efficiency_1e-9_per_cm_per_sr": null, "total_efficiency_1e-9_per_cm_per_sr": null, "lines": [{"frequency_cm-1": 70, "symmetry": "A2", "area_percent_of_strongest": null, "kinetic_energy_and_motion": "Cu 49%, O 26%"}, {"frequency_cm-1": 91, "symmetry": "A1", "area_percent_of_strongest": null, "kinetic_energy_and_motion": "Cu 49%, F 30%"}, {"frequency_cm-1": 97, "symmetry": "B2", "area_percent_of_strongest": null, "kinetic_energy_and_motion": "Cu 38%, O 25%, F 23%"}, {"frequency_cm-1": 111, "symmetry": "A1", "area_percent_of_strongest": null, "kinetic_energy_and_motion": "K 48%, O 39%"}, {"frequency_cm-1": 125, "symmetry": "B2", "area_percent_of_strongest": null, "kinetic_energy_and_motion": "K 66%, F 27%"}, {"frequency_cm-1": 129, "symmetry": "A2", "area_percent_of_strongest": null, "kinetic_energy_and_motion": "K 53%, O 29%"}, {"frequency_cm-1": 131, "symmetry": "A1", "area_percent_of_strongest": null, "kinetic_energy_and_motion": "K 77%"}, {"frequency_cm-1": 146, "symmetry": "B1", "area_percent_of_strongest": null, "kinetic_energy_and_motion": "O 50%, Cu 27%, K 16%"}, {"frequency_cm-1": 150, "symmetry": "B2", "area_percent_of_strongest": null, "kinetic_energy_and_motion": "K 49%, Cu 33%"}, {"frequency_cm-1": 154, "symmetry": "A2", "area_percent_of_strongest": null, "kinetic_energy_and_motion": "O 72%; shifts CO₃ groups"}, {"frequency_cm-1": 171, "symmetry": "B2", "area_percent_of_strongest": null, "kinetic_energy_and_motion": "O 49%, K 36%"}, {"frequency_cm-1": 175, "symmetry": "B1", "area_percent_of_strongest": null, "kinetic_energy_and_motion": "K 54%, O 37%"}, {"frequency_cm-1": 176, "symmetry": "A1", "area_percent_of_strongest": null, "kinetic_energy_and_motion": "Cu 37%, K 28%, F 17%"}, {"frequency_cm-1": 187, "symmetry": "A1", "area_percent_of_strongest": null, "kinetic_energy_and_motion": "F 53%, O 24%"}, {"frequency_cm-1": 188, "symmetry": "B2", "area_percent_of_strongest": null, "kinetic_energy_and_motion": "F 67%, Cu 24%"}, {"frequency_cm-1": 227, "symmetry": "A1", "area_percent_of_strongest": null, "kinetic_energy_and_motion": "F 79%"}, {"frequency_cm-1": 234, "symmetry": "B1", "area_percent_of_strongest": null, "kinetic_energy_and_motion": "O 99%; turns CO₃ groups"}, {"frequency_cm-1": 236, "symmetry": "A2", "area_percent_of_strongest": null, "kinetic_energy_and_motion": "O 71%, K 22%"}, {"frequency_cm-1": 252, "symmetry": "B2", "area_percent_of_strongest": null, "kinetic_energy_and_motion": "F 65%, Cu 16%"}, {"frequency_cm-1": 262, "symmetry": "B1", "area_percent_of_strongest": null, "kinetic_energy_and_motion": "O 65%, Cu 19%"}, {"frequency_cm-1": 272, "symmetry": "A2", "area_percent_of_strongest": null, "kinetic_energy_and_motion": "O 77%, Cu 23%; turns CO₃ groups"}, {"frequency_cm-1": 312, "symmetry": "B2", "area_percent_of_strongest": null, "kinetic_energy_and_motion": "O 76%, C 22%; shifts CO₃ groups"}, {"frequency_cm-1": 337, "symmetry": "A1", "area_percent_of_strongest": null, "kinetic_energy_and_motion": "O 79%, Cu 15%; turns CO₃ groups"}, {"frequency_cm-1": 373, "symmetry": "A1", "area_percent_of_strongest": null, "kinetic_energy_and_motion": "O 56%, Cu 35%; stretches Cu–O"}, {"frequency_cm-1": 417, "symmetry": "B2", "area_percent_of_strongest": null, "kinetic_energy_and_motion": "O 54%, Cu 42%; stretches Cu–O"}, {"frequency_cm-1": 422, "symmetry": "B1", "area_percent_of_strongest": null, "kinetic_energy_and_motion": "F 84%; stretches Cu–F"}, {"frequency_cm-1": 423, "symmetry": "A2", "area_percent_of_strongest": null, "kinetic_energy_and_motion": "F 84%; stretches Cu–F"}, {"frequency_cm-1": 724, "symmetry": "A1", "area_percent_of_strongest": null, "kinetic_energy_and_motion": "O 93%; bends CO₃ groups"}, {"frequency_cm-1": 733, "symmetry": "B2", "area_percent_of_strongest": null, "kinetic_energy_and_motion": "O 91%; bends CO₃ groups"}, {"frequency_cm-1": 751, "symmetry": "B2", "area_percent_of_strongest": null, "kinetic_energy_and_motion": "O 94%; bends CO₃ groups"}, {"frequency_cm-1": 757, "symmetry": "A1", "area_percent_of_strongest": null, "kinetic_energy_and_motion": "O 91%; bends CO₃ groups"}, {"frequency_cm-1": 822, "symmetry": "A2", "area_percent_of_strongest": null, "kinetic_energy_and_motion": "C 79%, O 21%; bends CO₃ groups"}, {"frequency_cm-1": 823, "symmetry": "B1", "area_percent_of_strongest": null, "kinetic_energy_and_motion": "C 79%, O 21%; bends CO₃ groups"}, {"frequency_cm-1": 1086, "symmetry": "B2", "area_percent_of_strongest": null, "kinetic_energy_and_motion": "O 99%; stretches C–O symmetrically"}, {"frequency_cm-1": 1090, "symmetry": "A1", "area_percent_of_strongest": null, "kinetic_energy_and_motion": "O 98%; stretches C–O symmetrically"}, {"frequency_cm-1": 1377, "symmetry": "A1", "area_percent_of_strongest": null, "kinetic_energy_and_motion": "C 72%, O 28%; stretches C–O antisymmetrically"}, {"frequency_cm-1": 1430, "symmetry": "B2", "area_percent_of_strongest": null, "kinetic_energy_and_motion": "C 72%, O 28%; stretches C–O antisymmetrically"}, {"frequency_cm-1": 1511, "symmetry": "A1", "area_percent_of_strongest": null, "kinetic_energy_and_motion": "C 72%, O 28%; stretches C–O antisymmetrically"}, {"frequency_cm-1": 1567, "symmetry": "B2", "area_percent_of_strongest": null, "kinetic_energy_and_motion": "C 71%, O 29%; stretches C–O antisymmetrically"}], "optical_modes_by_where_symmetry_allows_them": {"Raman": "7A2", "Raman and infrared": "13A1 + 6B1 + 13B2"}, "mean_electronic_permittivity_in_PBEsol": null}, "structure": {"cell": {"a": 3.967, "b": 5.055, "c": 8.967}, "sites": [["K", "2a", 0, 0.2074, 0], ["Cu", "2b", 0.5, 0.2924, 0.3453], ["C", "2b", 0.5, 0.2836, 0.6636], ["O", "2b", 0.5, 0.1477, 0.5417], ["O", "2b", 0.5, 0.1679, 0.7884], ["O", "2b", 0.5, 0.4599, 0.1539], ["F", "2a", 0, 0.3115, 0.3503]], "relaxed_in": "r²SCAN", "starting_structure": "a measured one from the Crystallography Open Database"}, "ground_state": {"method": "r²SCAN", "program": "dft", "energy_above_hull_meV_per_atom": 0, "magnetic_order": "antiferromagnetic"}, "notes_on_the_results": {"notes": ["By the unsettled areas, the line of largest area, at 337 cm⁻¹ and of symmetry A1, has an efficiency of 16014 × 10⁻⁹ per cm and steradian, and 26% of the area of all the transverse lines. Together, they have 61616 × 10⁻⁹ per cm and steradian.", "In the vibration at 337 cm⁻¹, with the largest move of an atom taken as 0.1 Å, the first-order changes of length include +0.03 to +0.11 Å for Cu–O (1.91 Å long) and −0.06 to 0.00 Å for K–O (2.70 to 2.75 Å long, and changing most at 2.75).", "For the three strongest lines by the unsettled areas, the sites with at least 15% of the kinetic energy are: O1 (34%), O2 (33%) and Cu (15%) in the A1 line at 337 cm⁻¹; F (53%) in the A1 line at 187 cm⁻¹; C (72%) and O2 (23%) in the A1 line at 1511 cm⁻¹. An element's sites are numbered in the structure's order.", "With a least direct gap of only 0.52 eV in PBEsol, the Raman strengths are rough, and in our test a gap of 1.2 eV gave ZnO the wrong strongest line. They grow fast as a gap narrows, so any error in the gap shows in them, and a laser of 2.33 eV that is near the real gap, or above it, gives other strengths, by resonance.", "Polar modes are given at their transverse frequencies, with only the Raman area that is scattered within about 15 cm⁻¹ of those. Their longitudinal and oblique waves scatter at other frequencies, up to 1578 cm⁻¹, and are left out of the lines, the total and the shares.", "A separate calculation of its harmonic spectrum, by frozen waves, found no imaginary mode at its own wavevectors.", "The remaining notes are on the crystal's structure and ground state.", "Without a U, the gap in r²SCAN of a compound with moments on an open d shell can be several times too narrow."]}, "run_times": {"this_property": ["r²SCAN finite-difference Γ-point phonons with their ground state (28 atoms, 72 k-points, spin-polarised): 9.5 min on 16 vCPUs (AMD EPYC).", "PBEsol single point, 3 runs (28 atoms, spin-polarised): from 19 s (45 k-points) to 53 s (72 k-points) on 4 vCPUs, summing to 2.0 min.", "PBEsol single point (28 atoms, 120 k-points, spin-polarised): 19 s on 16 vCPUs (Intel Xeon).", "PBEsol DFPT Raman tensors and χ⁽²⁾ with their ground state (28 atoms, 45 k-points, 768-point k-mesh for the field's response in a reduced basis, spin-polarised): 2.0 h on 32 vCPUs (Intel Xeon).", "PBEsol DFPT permittivity and Born charges with their ground state (28 atoms, 72 k-points, further k-points of its own for the field's response, spin-polarised): 4.3 min on 16 vCPUs (Intel Xeon).", "PBEsol single point with band energies, 2 runs (28 atoms, 120 k-points, spin-polarised): 23 s (bands at 18 k-points) and 55 s (bands at 88 k-points) on 16 vCPUs (Intel Xeon).", "Together these used 68 vCPU-hours."]}}